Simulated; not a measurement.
{"formula": "NiRuGe2", "space_group": "Pmc2_1", "property": "Mössbauer parameters", "of": {"nucleus": "99Ru"}, "method": {"name": "r²SCAN", "program": "dft", "known_error": "In our tests its isomer shifts missed 11 measured ones by 0.06 mm/s on average, of a range of 1.9."}, "notes": ["The parameters are for atoms at rest. Velocities are for the γ ray of 89.4 keV. The coupling is eQVzz, for the excited level's tabulated quadrupole moment Q of +231 mb (Stone, IAEA, INDC(NDS)-0833, 2021).", "The isomer shift is against Ru metal, from the density at the nucleus by a straight line that is fitted to the measured shifts of 11 sites. Four of those are complex ions, which we calculated in salts of our own choice. We haven't compared this nucleus's calculated couplings with measured ones."], "structure": {"cell": {"a": 3.161, "b": 6.19, "c": 5.722}, "sites": [["Ni", "2a", 0, 0.0537, 0], ["Ru", "2b", 0.5, 0.4412, 0.006], ["Ge", "2a", 0, 0.3059, 0.3101], ["Ge", "2b", 0.5, 0.1758, 0.6923]], "relaxed_in": "r²SCAN", "starting_structure": "a calculated one from the Open Quantum Materials Database"}, "values": {"sites": {"Ru": {"isomer_shift_mm_per_s": -0.53, "quadrupole_coupling_mm_per_s": 0.55, "Vzz_1e21_V_per_m2": 7.08, "asymmetry": 0.37, "Vzz_axis": "along a"}}}, "ground_state": {"method": "r²SCAN", "program": "dft", "energy_above_hull_meV_per_atom": 31, "magnetic_order": "none"}, "notes_on_the_results": {"notes": ["By Löwdin's projections, Ru's d orbitals hold 7.48 electrons, and dxy + dx²−y² − (dxz + dyz)/2 − dz² is +0.06, with z along the axis of Vzz. These counts move charge from anions to cations, so they compare only between sites with like neighbours, and to about 0.03 electron. A positive imbalance makes Vzz more positive, but uneven p orbitals, which aren't counted, often outweigh it."]}, "run_times": {"this_property": ["r²SCAN single point with electric field gradients, 2 runs (8 atoms): 23 s (1,680 k-points) and 39 s (3,520 k-points) on 16 vCPUs (AMD EPYC).", "r²SCAN single point (8 atoms, 792 k-points): 63 s on 4 vCPUs (AMD EPYC).", "Together these used 21 vCPU-minutes."]}}